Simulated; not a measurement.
{"formula": "CsZnScTe2Se", "space_group": "Cmcm", "property": "spin–orbit splittings at the band edges", "method": {"name": "r²SCAN with spin–orbit coupling", "program": "dft", "known_error": "In our tests on 11 semiconductors with no atom heavier than tellurium, r²SCAN's split-off energies were typically 5% under the measured ones (in Carrier and Wei, arXiv:cond-mat/0403409), while its gaps are usually too narrow, and its spin splittings have had only one test against measurement (Sakano et al., arXiv:1205.3005)."}, "notes": ["The bands, and so the gap, were made self-consistent with spin–orbit coupling, with no atom moved.", "The crystal has an inversion, which with time reversal keeps every level twofold, so no band's spins are split.", "The remaining notes are on the crystal's structure and ground state.", "The gap in r²SCAN+rVV10 is typically 20 to 30% too narrow, by our tests.", "With spin–orbit coupling a gap in r²SCAN+rVV10 is usually too narrow, so it needn't be nearer the real one than the gap without."], "caution": "Some of these results are doubtful; see the notes after them.", "structure": {"cell": {"a": 4.155, "b": 16.461, "c": 10.866}, "sites": [["Cs", "4c", 0, 0.2646, 0.25], ["Zn", "4c", 0, 0.5379, 0.25], ["Sc", "4a", 0, 0, 0], ["Te", "8f", 0, 0.3785, 0.5465], ["Se", "4c", 0, 0.952, 0.25]], "relaxed_in": "r²SCAN+rVV10", "starting_structure": "a calculated one from the Open Quantum Materials Database"}, "values": {"r²SCAN_gap_without_the_coupling_eV": 1.31, "r²SCAN_gap_with_the_coupling_eV": 1.15, "valence_top_at": "Γ", "conduction_bottom_at": "Γ", "valence_spin_splitting_meV": 0, "valence_spin_splitting_coefficient_α_eV_Å": 0, "conduction_spin_splitting_meV": 0, "conduction_spin_splitting_coefficient_α_eV_Å": 0}, "ground_state": {"method": "r²SCAN+rVV10", "program": "dft", "energy_above_hull_meV_per_atom": 16, "magnetic_order": "none"}, "notes_on_the_results": {"notes": ["Without the coupling, the valence edge at Γ has three levels within 266 meV. With it, the second pair of levels there lies 251 meV lower than the first, and the third 387 meV lower. The closest fit to one threefold level has a split-off energy of 188 meV. That doesn't count as a value, since without the coupling another level lies only 205 meV beyond them, and may be among those pairs.", "Without the coupling, the conduction edge isn't a threefold level that lies clear of the other bands, so it gets no split-off energy."]}, "run_times": {"this_property": ["r²SCAN single point, 2 runs (12 atoms): 12 s (48 k-points) and 23 s (120 k-points) on 4 vCPUs (Intel Xeon).", "r²SCAN single point with band energies (12 atoms, 48 k-points, bands at 49 k-points): 10 s on 16 vCPUs (Intel Xeon).", "r²SCAN single point with band energies (12 atoms, 48 k-points, bands at 8 k-points): 15 s on 4 vCPUs (Intel Xeon).", "r²SCAN+SOC single point with band energies (12 atoms, 48 k-points, with a search for the band edges over many further k-points): 19 s on 16 vCPUs (Intel Xeon).", "Together these used 11 vCPU-minutes."]}}